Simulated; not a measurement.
{"formula": "Sc2RhAg", "space_group": "Fm-3m", "property": "plasma frequency and Fermi velocity", "method": {"name": "r²SCAN", "program": "The DFT code and BoltzTraP2 26.3.1", "known_error": "In our tests on 28 metals, its plasma frequencies missed the measured ones by 13% in the median and were mostly too high, most of all in the magnets Fe and FeSn, at 1.7 and 2.6 times the measured."}, "notes": ["BoltzTraP2 interpolated the bands from 104 irreducible k-points. The sums over the Fermi surface are at 300 K, without spin–orbit coupling. The plasma frequency is Drude's, unscreened. All electrons are taken to have one mean free path λ, which isn't calculated. Correlations that make electrons heavier are left out."], "caution": "The crystal's structure or ground state is in some doubt; see the notes after the results.", "values": {"plasma_frequency_eV": 5.39, "rms_fermi_velocity_1e5_m_per_s": 5.64, "resistivity_times_mean_free_path_1e-16_ohm_m2": 9.79}, "structure": {"cell": {"a": 6.618}, "sites": [["Sc", "8c", 0.25, 0.25, 0.25], ["Rh", "4a", 0, 0, 0], ["Ag", "4b", 0.5, 0.5, 0.5]], "relaxed_in": "r²SCAN", "starting_structure": "a calculated one from the Alexandria database"}, "ground_state": {"method": "r²SCAN", "program": "dft", "energy_above_hull_meV_per_atom": 47, "magnetic_order": "none"}, "notes_on_the_results": {"notes": ["On their own k-mesh, these sums have 0.63 states per eV and atom at the Fermi level.", "The remaining notes are on the crystal's structure and ground state.", "Another structure of this formula, one from Alexandria in space group P4/mmm, lies 35 meV per atom below the crystal."]}, "run_times": {"this_property": ["r²SCAN single point with band energies, 3 runs (4 atoms, 9×9×9 k-mesh): from 5 s (bands at 45 k-points) to 10 s (bands at 320 k-points) on 4 vCPUs (AMD EPYC), summing to 22 s.", "BoltzTraP2, band interpolation and Boltzmann transport, 2 runs (4 atoms, 4 bands): 9 s (104 irreducible k-points) and 11 s (45 irreducible k-points) on 4 vCPUs (AMD EPYC).", "Together these used 2.8 vCPU-minutes."]}}